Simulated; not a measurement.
{"formula": "KClO4", "space_group": "F-43m", "property": "dielectric response", "method": {"name": "r²SCAN perturbation theory, at 0 K", "program": "dft", "known_error": "In our tests against measurements, in r²SCAN, electronic permittivities of main-group and closed-shell compounds were typically 4% too high (65 crystals)."}, "notes": ["The indices and the reflectance, at normal incidence, hold well below the gap and above the vibrations, and the polarisability is by Clausius and Mossotti's relation.", "Tensors have x along a and y in the plane of a and b, and a Born tensor is that of the atom at its site's listed position, with a row for each direction of the field.", "The listed frequencies are harmonic, at Γ and transverse, with each degenerate set given once, and a negative one is imaginary. Stability away from Γ wasn't calculated.", "The remaining notes are on the crystal's structure and ground state.", "A real form can lie above another if it is made at high pressure or temperature. DFT can also misrank two forms, as r²SCAN puts rutile above anatase, and hcp Co above bcc.", "The gap in r²SCAN is typically 20 to 30% too narrow, by our tests."], "caution": "Some of these results are doubtful; see the notes after them.", "structure": {"cell": {"a": 7.459}, "sites": [["K", "4a", 0, 0, 0], ["Cl", "4b", 0.5, 0.5, 0.5], ["O", "16e", 0.3877, 0.3877, 0.3877]], "relaxed_in": "r²SCAN", "starting_structure": "a calculated one from the Materials Project"}, "values": {"static_permittivity": null, "electronic_permittivity": 2.04, "ionic_permittivity": null, "refractive_index": 1.43, "principal_refractive_indices": [1.43, 1.43, 1.43], "birefringence": 0.0, "reflectance_below_the_gap": 0.031, "electronic_polarisability_Å3_per_formula_unit": 6.39, "static_permittivity_tensor": null, "electronic_permittivity_tensor": [[2.04, 0, 0], [0, 2.04, 0], [0, 0, 2.04]], "born_charges_e": [{"site": "K", "mean": 1.2}, {"site": "Cl", "mean": 3.2}, {"site": "O", "mean": -1.1, "tensor": [[-1.1, -0.35, -0.35], [-0.35, -1.1, -0.35], [-0.35, -0.35, -1.1]]}], "infrared_active_frequencies_cm-1": [68, 623, 1105], "permittivity_that_each_adds": null, "other_optical_frequencies_cm-1": [-90, 456, 950], "highest_polar_longitudinal_frequency_cm-1": 1167}, "measured": ["Measured on KClO4 (Pnma): refractive index 1.47 (at 589 nm).", "Measured on KClO4 (Pnma): refractive index 1.4724 (at 589 nm, tabulated value at the sodium D line)."], "ground_state": {"method": "r²SCAN", "program": "dft", "energy_above_hull_meV_per_atom": 86, "magnetic_order": "none"}, "notes_on_the_results": {"notes": ["The static permittivity is too unsure to count as a result. A vibration at Γ is imaginary, at 90i cm⁻¹, so in r²SCAN the crystal would distort, unless zero-point motion or heat holds it. The ions' response holds only at a minimum. Moving the atoms along the vibration at 90i cm⁻¹ would lower the space group to I-4, R3 or Cm, or further, depending on how its components are combined. As calculated, the static permittivity would be 8.00.", "The lowest optical vibration's kinetic energy is 100% O, and the highest one's 56% O and 44% Cl.", "The remaining notes are on the crystal's structure and ground state.", "Another structure of this formula, a measured one (COD 9011079) in space group Pnma, lies 58 meV per atom below the crystal."]}, "run_times": {"this_property": ["r²SCAN DFPT Γ-point phonons, permittivity and Born charges with their ground state (6 atoms, 5×5×5 k-mesh, further k-points of its own for the field's response): 10 s on 4 vCPUs (AMD EPYC)."]}}